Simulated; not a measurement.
{"formula": "La3Si2", "space_group": "Immm", "property": "magnetic ground state among collinear orders", "method": {"name": "r²SCAN", "program": "dft", "known_error": "On metals with no moment on V to Ni or in an f shell in our tests, it told rightly whether a magnet has a net moment or is an antiferromagnet in 4 of 7, gave moments to 7 of 18 that have no magnetic order, and made weak magnets' moments several times too large. Its competing phases and elements may have used any of our builds. Put on one zero, their energies agreed within 0.13 meV per atom in nine of ten, but about one magnetic run in fifty ended in another state."}, "notes": ["The moments are spins alone, and a site's is that within a sphere whose radius is about 0.4 of its atom's shortest bond.", "A label such as La1 counts that element's sites, in the structure's order.", "The polarisation is averaged over about 0.1 eV."], "caution": "Some of these results are doubtful; see the notes after them.", "values": {"magnetic_order": "ferromagnetic", "kind_of_order_is_decided_in_this_method": false, "net_moment_μB_per_formula_unit": 0.99, "magnetisation_T": 0.082, "site_moments_μB": {"La1": 0.21, "La2": 0.11}, "spin_polarisation_at_fermi_level_percent": 35, "list_of_orders": [{"order": "parallel spins", "energy_meV_per_magnetic_atom": 0}, {"order": "spins opposed in none of the La1–La1 pairs at 4.59 Å and half at 6.11 Å", "energy_meV_per_magnetic_atom": 3.1}, {"order": "spins opposed in half of the La1–La1 pairs at 4.59 Å and 1/4 at 6.11 Å", "energy_meV_per_magnetic_atom": 4.4}, {"order": "no moments", "energy_meV_per_magnetic_atom": 8.9}]}, "structure": {"cell": {"a": 4.588, "b": 6.669, "c": 9.16}, "sites": [["La", "2a", 0, 0, 0], ["La", "4j", 0.5, 0, 0.2947], ["Si", "4h", 0, 0.1849, 0.5]], "relaxed_in": "r²SCAN", "starting_structure": "a calculated one from the Alexandria database"}, "ground_state": {"method": "r²SCAN", "program": "dft", "energy_above_hull_meV_per_atom": 54}, "notes_on_the_results": {"notes": ["By their coarse meshes of k-points, the list's energies can be several meV off.", "Another structure of this formula, one from the Materials Project in space group P4/mbm, lies 42 meV per atom below the crystal.", "The magnetic order is undecided, since the lowest states are too close to rank with confidence. One of them has opposed spins and no net moment, and the values are for another. DFT often gives a metal weak moments that the real one lacks, so this one's may not be real.", "No state is clearly lower than this one, of those found from seven collinear starts. The list's distances and energies, per La, are from rougher runs with fewer k-points, on the structure relaxed from parallel spins. With the full k-points, and relaxed only where that promised a gain, the best other state lies 3.5 meV per La higher. One rougher run, whose opposed spins are slight within the atomic spheres, ended 4.0 meV per La above parallel spins, and isn't counted among the other states."]}}